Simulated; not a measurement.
{"formula": "IrPtZn2", "space_group": "P4/mmm", "property": "orbital make-up of the electronic states", "method": {"name": "r²SCAN, with Löwdin's projections of the states", "program": "our DFT code", "known_error": "In our tests on 61 crystals, our DFT code and VASP agreed within 0.05 eV on a centre and 1 point on a share nine times in ten, but another choice of orbitals often changes a share by 10 to 60% of itself, and typically moves a centre by 0.1 eV, or by 0.3 for an early metal's d and 0.7 for a metal's p."}, "notes": ["Our DFT code projects the states on free atoms' orbitals, made orthogonal by Löwdin's method, and our own script averages over energy, so counts and shares are approximate.", "A shell's centre is the mean energy of the middle 80% of its filled states, over all its element's atoms, and its marks are the means around their 10% and 90% points. Its count includes its share of the bonds, so a formally empty shell has one too.", "In our tests against measurement (in arXiv:1505.05245 and arXiv:2007.11150), r²SCAN put the d states of Zn and Cd 1.6 to 3.2 eV too high.", "Energies are from the Fermi level, and states are counted down to −12 eV, or −17 for Zn 3d. A shell may have gaps between its marks, so its centre is a mean and needn't be a level. Weight in a distant band can pull a mark far out, and the centre too.", "Densities of states are of both spins, and are converged to about 5%, except beside narrow peaks and in dips. Those at the Fermi level are averaged over about 0.1 eV, so beside a steep edge they take in its tail.", "The rest of the states lies in shells that aren't named, such as most elements' outer s, or in no orbital, as between the atoms. Most metals' empty p shells aren't projected on, so their neighbours' counts and shares take in part of that weight.", "These states are calculated without spin–orbit coupling, which would split Ir 5d and Pt 5d."], "values": {"filled_shells": {"Ir 5d": {"electrons_per_atom": 8.5, "centre_eV": -2.28, "lower_mark_eV": -5.6, "upper_mark_eV": -0.7}, "Pt 5d": {"electrons_per_atom": 9.3, "centre_eV": -3.23, "lower_mark_eV": -6.1, "upper_mark_eV": -1.1}, "Zn 3d": {"electrons_per_atom": 10.0, "centre_eV": -7.0, "lower_mark_eV": -7.5, "upper_mark_eV": -5.7}}, "states_at_the_fermi_level_per_eV_per_atom": 0.24, "mean_states_per_eV_per_atom_in_ranges_from_the_fermi_level": {"−1.5 to 0 eV": 0.92, "−0.3 to 0 eV": 0.35, "0 to 0.3 eV": 0.2, "0 to 1.5 eV": 0.21}, "shares_at_the_fermi_level_percent": {"Ir 5d": 42, "Pt 5d": 22, "Zn 3d": 3, "the rest": 33}, "states_at_the_fermi_level_per_eV_per_atom_of_its_element": {"Ir 5d": 0.4, "Pt 5d": 0.21, "Zn 3d": 0.014}}, "structure": {"cell": {"a": 4.208, "c": 3.111}, "sites": [["Ir", "1a", 0, 0, 0], ["Pt", "1c", 0.5, 0.5, 0], ["Zn", "2e", 0, 0.5, 0.5]], "relaxed_in": "r²SCAN", "starting_structure": "a calculated one from the Alexandria database"}, "ground_state": {"method": "r²SCAN", "program": "our DFT code", "energy_above_hull_meV_per_atom": 14, "magnetic_order": "none"}, "notes_on_the_results": {"notes": ["Within 1.5 eV of the Fermi level the density of states, per eV and atom and averaged over about 0.1 eV, is highest (1.50) at −1.25 eV. Within 1.5 eV of the Fermi level it is lowest (0.14) at +0.75 eV."]}, "run_times": {"this_property": ["Our DFT code, r²SCAN single point with density of states (4 atoms, 891 k-points, 5,376-point k-mesh for the density of states): 17 s on 4 vCPUs (AMD EPYC)."]}}